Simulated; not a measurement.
{"material": "TiS on AlGaN₂(0001)", "family": "contacts to nitride semiconductors", "design": {"semiconductor": "AlGaN2", "face": "(0001)", "contact": "TiS"}, "name": "TiS on AlGaN₂(0001)", "semiconductor": "AlGaN2", "semiconductor_face": "(0001)", "contact": "TiS", "contact_structure": "relaxed from COD 9008918", "contact_space_group": "P6_3/mmc", "spin": "none, so any magnetic order is left out", "terminating_element": null, "segregated_element": null, "method": "Periodic cells of alternating semiconductor and contact, each with two interfaces and its own orientation of the contact, which takes the strain. The learned potential PET-MAD chose each cell's endings and arrangement. Our DFT code then relaxed all but the semiconductor's middle in r²SCAN (PAW, 480 eV). A barrier joins r²SCAN's Fermi level to the bulk's HSE06 band edges through the electrostatic potential in that middle, with spin–orbit coupling in the valence edge. It is the named face's, and the interface energy is the mean of that face's and the opposite one's. The interface energy is against the bulk semiconductor and the strained contact, whose strain energy is the learned potential's, at the chemical potentials given, which are in the middle of any range that is left free, and against the pure element for any added atoms. That with no reservoir has each cell at the potentials that favour it least, of those that the two crystals allow with the difference between the two mixed elements held as given. A relaxation has settled once its forces are under 0.12 eV/Å and the next step promises under 0.03 eV, or once they are under 0.35 eV/Å and two steps have gained under 0.03 eV.", "check_against_measurements": {"summary": "This method failed its comparison with measurements on such contacts. Against published electron barriers of 13 contacts on GaN and AlN, it was 1.16 eV off (root mean square), though studies of n-type and p-type layers differ by more than that among themselves. Within one study, the difference between two contacts was 1.00 eV off, which is worse than the 0.42 eV of predicting none. AlGaN₂, BN, most compounds and interface energies are unchecked. That comparison came before the search was made to favour stoichiometric faces, and a rerun of most of its cases was still worse than predicting none. The calculated gaps of GaN and AlN are 3.15 and 5.61 eV, against a measured 3.43 (Liu et al., MRS Proceedings) and 6.02 (Physical Review B 82, 075208, 2010). So these values are this method's, and aren't known to be a real contact's.", "properties": {}}, "notes": ["across this face the ordered alloy is a stack of pure planes, and each face is tried with only three of its four endings, so which parent compound's layer the contact meets, and a surplus of up to a plane, needn't be a preference", "on this polar face the barrier is rough, as the potential's slope in the semiconductor's middle is followed in a straight line to the face", "every interface is clean and at 0 K; the search lets the outer 3 to 4 Å of each crystal mix, which for a reactive metal can take up most or all of the contact, as that may be only 11 Å thick", "the search is short and can miss the lowest arrangement, and the barriers have no image lowering or band bending", "the k-mesh is shifted to leave out the zone's centre, so states at a band's very edge aren't sampled; a negative barrier means that the Fermi level lies in the band, and its size is rough", "VASP supplied the band edges' small steps from the k-mesh to the true extrema, and the spin–orbit shift", "the two mixed elements' chemical potentials differ as the energies of formation of AlN and GaN do, or as nearly as the contact allows", "in choosing the cells, any more or less N than a stoichiometric face has was priced at whichever end of the semiconductor's range of chemical potentials favours it least", "AlGaN₂ is an ordered crystal, which stands for the alloy with equal parts", "the search could add or remove outer atoms, so the element that meets the contact needn't be the one that usually ends this face"], "caution": "Some of these results are doubtful; see the notes after them.", "electron_barrier_eV": 0.89, "hole_barrier_eV": 3.29, "hse06_band_gap_eV": 4.18, "interface_energy_J_per_m2": -0.08, "interface_energy_with_no_reservoir_J_per_m2": 1.02, "values_are": "means over the cells", "cells_without_a_result": 0, "barrier_standard_error_eV": 0.27, "barrier_standard_error_is": "from the 0.27 eV by which such a contact's cells usually scatter", "chemical_potentials_against_the_elements_eV": {"Al": -2.6, "Ga": -0.65, "N": -0.65, "Ti": -1.59, "S": -1.59}, "cells": [{"contact_face": "(0001)", "contact_strains_percent": [-3.7, -3.7], "area_angstrom2": 25.7, "formula": "Al12Ga12N27S12Ti13", "electron_barrier_eV": 0.89, "hole_barrier_eV": 3.29, "interface_energy_J_per_m2": -0.08, "rough_electron_barrier_at_the_opposite_face_eV": 1.45, "k_mesh": [6, 6, 1], "largest_force_eV_per_angstrom": 0.075, "relaxation_settled": true, "thickest_mixed_layer_angstrom": 0.0, "contact_atoms": 25, "contact_atoms_over_3.6_angstrom_from_the_semiconductors": 15, "structure_from_the_learned_potential": {"lattice_angstrom": [[0.0, 5.448, 0.0], [-4.718, -2.724, 0.0], [-0.005, -1.818, 35.571]], "species": ["Ti", "Ti", "Ti", "S", "S", "S", "Ti", "N", "N", "N", "Ga", "Ga", "Ga", "N", "N", "N", "Al", "Al", "Al", "N", "N", "N", "Ga", "Ga", "Ga", "N", "N", "N", "Al", "Al", "Al", "N", "N", "N", "Ga", "Ga", "Ga", "N", "N", "N", "Al", "Al", "Al", "N", "N", "N", "Ga", "Ga", "Ga", "N", "N", "N", "Al", "Al", "Al", "N", "N", "N", "Ti", "Ti", "Ti", "S", "S", "S", "Ti", "Ti", "Ti", "S", "S", "S", "Ti", "Ti", "Ti", "S", "S", "S"], "cartesian_positions_angstrom": [[0.002, 3.631, -14.926], [-1.572, 0.908, -14.906], [-3.144, -1.816, -14.907], [0.002, 1.797, -13.39], [-3.13, 1.825, -13.391], [-1.586, -0.9, -13.39], [-0.004, 3.628, -11.693], [-1.474, 2.781, -10.557], [-3.246, 0.056, -10.556], [-0.001, 5.332, -10.556], [-3.04, 1.876, -9.841], [-0.001, 1.692, -9.839], [-1.678, -0.847, -9.84], [-3.127, 1.826, -7.906], [0.0, 1.794, -7.905], [-1.591, -0.898, -7.906], [-1.564, 2.728, -7.306], [0.0, 5.438, -7.306], [-3.154, 0.004, -7.306], [-3.15, 0.002, -5.435], [-0.001, -0.004, -5.435], [-1.57, 2.726, -5.434], [-4.719, -0.909, -4.749], [-1.575, 4.542, -4.749], [-3.145, 1.818, -4.749], [-4.718, -0.908, -2.798], [-1.573, 4.54, -2.798], [-3.145, 1.816, -2.798], [-3.145, 0.0, -2.226], [0.0, 0.0, -2.226], [-1.573, 2.724, -2.226], [-3.145, 0.0, -0.334], [0.0, 0.0, -0.334], [-1.573, 2.724, -0.334], [-4.718, -0.908, 0.334], [-1.573, 4.54, 0.334], [-3.145, 1.816, 0.334], [-4.718, -0.908, 2.3], [-1.573, 4.54, 2.3], [-3.145, 1.816, 2.3], [-3.145, 0.0, 2.872], [0.0, 0.0, 2.872], [-1.573, 2.724, 2.872], [-3.146, 0.001, 4.777], [-0.001, 0.001, 4.777], [-1.574, 2.725, 4.777], [-4.719, -0.907, 5.417], [-1.574, 4.541, 5.417], [-3.146, 1.817, 5.417], [-3.146, 1.815, 7.404], [-1.573, -0.908, 7.404], [-4.719, -0.908, 7.404], [-1.574, 2.724, 7.947], [-0.001, -0.0, 7.947], [-3.146, -0.001, 7.947], [-1.575, 2.722, 9.859], [-0.002, 5.446, 9.859], [-3.148, -0.002, 9.859], [-4.718, -0.91, 10.712], [-1.573, 4.538, 10.712], [-3.146, 1.814, 10.712], [-3.15, -1.818, 12.477], [-1.577, 0.906, 12.478], [-0.004, 3.63, 12.478], [-3.15, 1.814, 14.076], [-1.578, -0.91, 14.076], [-0.005, 1.814, 14.075], [-3.15, -0.002, 15.729], [-0.004, -0.002, 15.729], [-1.576, 2.722, 15.729], [-3.149, 1.813, 17.364], [-0.003, 1.813, 17.366], [-1.576, -0.911, 17.364], [-1.578, 0.904, 18.982], [-3.146, -1.82, 18.982], [-0.003, 3.632, 18.983]]}, "structure_relaxed_in_r2scan": {"lattice_angstrom": [[0.0, 5.448, 0.0], [-4.718, -2.724, 0.0], [-0.006, -1.814, 35.577]], "species": ["Ti", "Ti", "Ti", "S", "S", "S", "Ti", "N", "N", "N", "Ga", "Ga", "Ga", "N", "N", "N", "Al", "Al", "Al", "N", "N", "N", "Ga", "Ga", "Ga", "N", "N", "N", "Al", "Al", "Al", "N", "N", "N", "Ga", "Ga", "Ga", "N", "N", "N", "Al", "Al", "Al", "N", "N", "N", "Ga", "Ga", "Ga", "N", "N", "N", "Al", "Al", "Al", "N", "N", "N", "Ti", "Ti", "Ti", "S", "S", "S", "Ti", "Ti", "Ti", "S", "S", "S", "Ti", "Ti", "Ti", "S", "S", "S"], "cartesian_positions_angstrom": [[-0.001, 3.632, -14.884], [-1.574, 0.907, -14.888], [-3.146, -1.814, -14.888], [-0.002, 1.792, -13.354], [-3.126, 1.829, -13.355], [-1.593, -0.896, -13.354], [-0.001, 3.63, -11.745], [-1.476, 2.779, -10.515], [-3.241, 0.056, -10.515], [0.0, 5.337, -10.514], [-3.048, 1.872, -9.852], [0.001, 1.704, -9.851], [-1.67, -0.852, -9.851], [-3.131, 1.824, -7.883], [-0.0, 1.799, -7.882], [-1.588, -0.9, -7.882], [-1.566, 2.727, -7.318], [-0.0, 5.44, -7.317], [-3.152, 0.004, -7.318], [-3.148, 0.002, -5.42], [0.0, -0.004, -5.42], [-1.569, 2.726, -5.42], [-4.718, -0.91, -4.762], [-1.574, 4.541, -4.762], [-3.144, 1.817, -4.762], [-4.718, -0.908, -2.798], [-1.573, 4.54, -2.798], [-3.145, 1.816, -2.798], [-3.145, 0.0, -2.226], [0.0, 0.0, -2.226], [-1.573, 2.724, -2.226], [-3.145, 0.0, -0.334], [0.0, 0.0, -0.334], [-1.573, 2.724, -0.334], [-4.718, -0.908, 0.334], [-1.573, 4.54, 0.334], [-3.145, 1.816, 0.334], [-4.718, -0.908, 2.3], [-1.573, 4.54, 2.3], [-3.145, 1.816, 2.3], [-3.145, 0.0, 2.872], [0.0, 0.0, 2.872], [-1.573, 2.724, 2.872], [-3.144, -0.002, 4.768], [0.001, -0.001, 4.768], [-1.572, 2.723, 4.768], [-4.717, -0.909, 5.426], [-1.572, 4.539, 5.426], [-3.144, 1.814, 5.426], [-3.144, 1.814, 7.393], [-1.571, -0.909, 7.393], [-4.717, -0.909, 7.393], [-1.572, 2.723, 7.965], [0.002, -0.001, 7.965], [-3.144, -0.002, 7.965], [-1.577, 2.725, 9.855], [-0.004, 5.449, 9.855], [-3.149, 0.001, 9.855], [-4.727, -0.904, 10.714], [-1.581, 4.544, 10.715], [-3.154, 1.82, 10.715], [-3.155, -1.812, 12.493], [-1.582, 0.912, 12.493], [-0.009, 3.635, 12.493], [-3.153, 1.819, 14.104], [-1.581, -0.906, 14.104], [-0.007, 1.818, 14.104], [-3.152, 0.002, 15.753], [-0.007, 0.002, 15.753], [-1.58, 2.726, 15.753], [-3.154, 1.818, 17.391], [-0.008, 1.818, 17.391], [-1.58, -0.905, 17.391], [-1.58, 0.91, 19.011], [-3.152, -1.814, 19.012], [-0.007, 3.634, 19.011]]}}], "notes_on_the_results": {"notes": ["in cell 1 the two interfaces together hold much more N than the semiconductor's formula gives, as the search could add and remove atoms; a real contact with less N to draw on could have another barrier", "a negative interface energy may mean that the two crystals gain by reacting, or may come from where a free chemical potential was put in its range. The barrier is that of the arrangements found, and another search could give a different one", "the search could add or remove atoms at the chemical potentials given, as if from a reservoir, and the interface energy includes what that gained; had the two crystals been their only source, with pure elements left over or the alloy's proportions shifted, the same cells would give 1.02 J/m², or less if those elements reacted in turn"]}, "run_times": ["structure search with the learned potential PET-MAD, 2 runs (76 to 177 atoms): 261 to 812 s each on 16 vCPUs (AMD EPYC, Intel Xeon).", "r²SCAN relaxation in our DFT code (76 atoms): 136 s on 16 vCPUs (AMD EPYC).", "r²SCAN single point in our DFT code (76 atoms): 198 s on 16 vCPUs (AMD EPYC)."]}